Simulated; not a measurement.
{"formula": "Li3AlN2", "space_group": "Ia-3", "property": "point defect", "of": {"defect": "interstitial Li"}, "method": {"name": "r²SCAN supercell at one k-point, searched from several starting structures in PBEsol, corrected for its size, and set against HSE06's band edges", "program": "VASP 6.6.1, with our DFT code for the band edges and the permittivity, and pydefect 0.10.1 for the correction"}, "notes": ["Charges from +1 to −1 were calculated, in a supercell of 96 atoms whose images lie 9.4 Å apart. There, at one mean-value k-point, away from Γ, VASP relaxed six defect structures with PBEsol, and then, with r²SCAN, the best at each charge that the defect held. A relaxation stops, often at its first step in the second functional, once it is predicted to gain under 4 meV more in the first or 8 meV in the second, and that gain is counted. One that runs out of steps may have up to 50 meV left. The size correction (after Kumagai and Oba) uses a static permittivity of 9.0.", "Aligned by the mean electrostatic potential, HSE06's valence-band top lies 0.64 eV below r²SCAN's, and its conduction-band bottom 0.07 eV below r²SCAN's, whose gap is 3.57 eV with the supercell's settings. Unless it is said below, a deep level stays put while those edges move, so its depth changes by that edge's shift.", "Only its likeliest places were calculated, so a lower one may have been missed. Only the nearest neighbours are listed, so longer bonds may be left out. HSE06 often makes so wide a gap too narrow, by a few tenths of an eV or, in the widest, by over 2 eV, so levels may lie further from one edge or both than is given, and one just inside the true gap may be missed. The edges' error also passes into the formation energies of charged states, and of those with a shallow or localised carrier.", "The remaining notes are on the crystal's structure and ground state.", "The gap in r²SCAN is typically 20 to 30% too narrow, by our tests."], "values": {"host_band_gap_eV": 4.15, "stable_charges": [1, 0], "transition_levels": [{"charges": "+1/0", "above_valence_band_eV": 4.08, "below_conduction_band_eV": 0.07, "kind": "shallow donor"}], "formation_energy_with_fermi_level_at_valence_band_top_eV": {"+1": -1.07, "0": 3.01}, "formation_energy_with_fermi_level_in_mid_gap_eV": 1.01, "growth_for_these_energies": {"favours_the_defect": "most", "chemical_potentials_from_elements_at_0_K_eV": {"Li": 0.0}, "in_equilibrium_with": ["elemental Li"]}, "opposite_growth": {"chemical_potentials_from_elements_at_0_K_eV": {"Li": -0.56}, "in_equilibrium_with": ["N₂ gas at 1000 K and 1 bar", "solid AlN from the Materials Project"], "adds_to_formation_energy_eV": 0.56}}, "structure": {"cell": {"a": 9.425}, "sites": [["Li", "48e", 0.1112, 0.1515, 0.3757], ["Al", "16c", 0.1154, 0.1154, 0.1154], ["N", "8a", 0, 0, 0], ["N", "24d", 0.217, 0, 0.25]], "relaxed_in": "r²SCAN", "starting_structure": "a measured one from the Crystallography Open Database"}, "ground_state": {"method": "r²SCAN", "program": "our DFT code", "energy_above_hull_meV_per_atom": 0, "magnetic_order": "none"}, "notes_on_the_results": {"notes": ["The level (+1/0) is shallow: no deeper state of its electron was found by a search that began in PBEsol, and a hydrogen-like model with a calculated band mass of 0.43 free-electron masses binds it by roughly 0.072 eV.", "At a charge of +1, it has 6 Li at 2.14 Å, 2 Al at 2.27 Å and 6 N at 2.31 Å.", "N₂ is taken as no richer than at 1000 K and 1 bar, and all else is at 0 K. With the Fermi level less than 1.07 eV above the valence-band top its energy is below zero, so it would form until it had pushed the Fermi level back."], "on_the_method": {"known_error": "This sort of defect wasn't checked systematically, but donors' levels deeper than 0.1 eV were 0.4 eV from measured ones on average, and anion vacancies' 0.6 eV; formation energies were 0.5 eV off for Schottky and Frenkel pairs, nearly all in halides, and a like calculation of neutral oxygen vacancies was 0.8 eV off."}}, "run_times": {"this_property": ["Our DFT code, r²SCAN single point (48 atoms, 3×3×3 k-mesh): 11 s on 4 vCPUs (Intel Xeon Platinum 8488C).", "Our DFT code, HSE06 single point with band energies (48 atoms, 3×3×3 k-mesh, bands at 2 k-points): 88 s on 16 vCPUs (Intel Xeon).", "Our DFT code, r²SCAN single point with band energies (48 atoms, 4×4×4 k-mesh, bands at 4 k-points): 7 s on 16 vCPUs (Intel Xeon).", "Our DFT code, r²SCAN DFPT Γ-point phonons, permittivity and Born charges with their ground state (48 atoms, 3×3×3 k-mesh, further k-points of its own for the field's response): 2.5 min on 4 vCPUs (Intel Xeon 6975P-C).", "pydefect, finite-size charge corrections, 6 runs: 2 s each on 4 vCPUs (AMD EPYC), summing to 12 s.", "Its runs, timed or not, include those on the perfect crystal, and any on an element, but not those behind its hull of competing phases."]}}